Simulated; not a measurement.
{"series": "Capture at the levels of B_Si–C_O in α-quartz SiO₂", "what_changes": "the charge", "about": "These values are gathered from the members' own records, and the series may have further members that aren't given here. A pair of members is compared in the methods that have both. The methods disagree on it if two put it in opposite orders, each by more than any stated margin, and it's otherwise too close to tell if one is within that margin. Signs are counted likewise. A percentage is null where the mean size is within the margin. Agreement between methods doesn't show that they're right.", "quantities": [{"quantity": "the level above the valence band, in eV", "methods_and_checks": ["DFT, in supercells of 120 to 224 sites, with the screened hybrid HSE06, r²SCAN with 1/ε∞ of exact exchange (DD-r²SCAN), the middle-range hybrid HISS and plain r²SCAN. Each has its own band edges and its own curves, along the line between the two charges' minima. A small v is a vacancy. HSE06's levels passed their lab check, missing 55 measured ones, mostly in Si, Ge and GaN, by 0.13 eV on average (10% of the gap), while HISS's and r²SCAN's failed it. HSE06's differences within a host missed by 0.14 eV, nearly their own mean size, its only three in oxides were about 0.4 eV too shallow, and no gate oxide or silicon nitride was checked."], "members": [{"member": "(+3/+2)", "note": "+2 is never the stable charge. Its own record has further notes. In B_Si–C_O(+3), B has left its site. In B_Si–C_O(+2), C has left its site. In B_Si–C_O(+2), B has left its site. The search for starts, in HSE06 or r²SCAN, met a state well under its own lowest B_Si–C_O(+3), at this charge or another, in which the host had rearranged further or another defect had formed. That state wasn't taken as a start.", "HSE06": 2.36, "DD-r²SCAN": 3.87, "HISS": 2.89, "r²SCAN": 1.43}, {"member": "(+1/0)", "note": "Its own record has further notes. In B_Si–C_O(+1), C has left its site. In B_Si–C_O(0), C has left its site.", "HSE06": 3.42, "DD-r²SCAN": 4.91, "HISS": 4.0, "r²SCAN": 2.5}], "agreement": {"margin": 0.03, "all methods": {"on_each_member's_sign": {"disagree": 0}, "on_each_pair's_order": {"disagree": 0}}, "DD-r²SCAN against HSE06": {"on_each_member's_sign": {"disagree": 0}, "on_each_pair's_order": {"disagree": 0}, "mean_difference": 1.5, "mean_absolute_difference_as_percent_of_the_mean_size": 51.9, "mean_absolute_difference_in_changes_between_members_as_percent_of_their_mean_size": 1.9}, "HISS against HSE06": {"on_each_member's_sign": {"disagree": 0}, "on_each_pair's_order": {"disagree": 0}, "mean_difference": 0.555, "mean_absolute_difference_as_percent_of_the_mean_size": 19.2, "mean_absolute_difference_in_changes_between_members_as_percent_of_their_mean_size": 4.7}, "r²SCAN against HSE06": {"on_each_member's_sign": {"disagree": 0}, "on_each_pair's_order": {"disagree": 0}, "mean_difference": -0.925, "mean_absolute_difference_as_percent_of_the_mean_size": 32.0, "mean_absolute_difference_in_changes_between_members_as_percent_of_their_mean_size": 0.9}}}, {"quantity": "the mean of the two charges' relaxation energies, in eV", "methods_and_checks": ["DFT, in supercells of 120 to 224 sites, with the screened hybrid HSE06, r²SCAN with 1/ε∞ of exact exchange (DD-r²SCAN), the middle-range hybrid HISS and plain r²SCAN. Each has its own band edges and its own curves, along the line between the two charges' minima. A small v is a vacancy. These missed their lab check: 20 in HSE06, mostly in GaN, were too large by 0.17 eV on average (53% of their mean), as an offset and not a factor, though changes within a host were good to 28%."], "members": [{"member": "(+3/+2)", "note": "+2 is never the stable charge. Its own record has further notes. In B_Si–C_O(+3), B has left its site. In B_Si–C_O(+2), C has left its site. In B_Si–C_O(+2), B has left its site.", "HSE06": 2.64, "DD-r²SCAN": 2.87, "HISS": 2.82, "r²SCAN": 2.42}, {"member": "(+1/0)", "note": "Its own record has further notes. In B_Si–C_O(+1), C has left its site. In B_Si–C_O(0), C has left its site.", "HSE06": 1.43, "DD-r²SCAN": 1.54, "HISS": 1.52, "r²SCAN": 1.37}], "agreement": {"margin": 0.03, "all methods": {"on_each_member's_sign": {"disagree": 0}, "on_each_pair's_order": {"disagree": 0}}, "DD-r²SCAN against HSE06": {"on_each_member's_sign": {"disagree": 0}, "on_each_pair's_order": {"disagree": 0}, "mean_difference": 0.17, "mean_absolute_difference_as_percent_of_the_mean_size": 8.4, "mean_absolute_difference_in_changes_between_members_as_percent_of_their_mean_size": 9.9}, "HISS against HSE06": {"on_each_member's_sign": {"disagree": 0}, "on_each_pair's_order": {"disagree": 0}, "mean_difference": 0.135, "mean_absolute_difference_as_percent_of_the_mean_size": 6.6, "mean_absolute_difference_in_changes_between_members_as_percent_of_their_mean_size": 7.4}, "r²SCAN against HSE06": {"on_each_member's_sign": {"disagree": 0}, "on_each_pair's_order": {"disagree": 0}, "mean_difference": -0.14, "mean_absolute_difference_as_percent_of_the_mean_size": 6.9, "mean_absolute_difference_in_changes_between_members_as_percent_of_their_mean_size": 13.2}}}, {"quantity": "the classical barrier to capturing a hole, in eV, where the level is in the gap and the curves give one under 2.5", "methods_and_checks": ["DFT, in supercells of 120 to 224 sites, with the screened hybrid HSE06, r²SCAN with 1/ε∞ of exact exchange (DD-r²SCAN), the middle-range hybrid HISS and plain r²SCAN. Each has its own band edges and its own curves, along the line between the two charges' minima. A small v is a vacancy. These missed their lab check: half of 16 in HSE06 were 0.12 to 2.3 eV where the measured activation energy is under 0.09, so a high one doesn't show that the real capture is slow."], "members": [{"member": "(+3/+2)", "note": "+2 is never the stable charge. Its own record has further notes. In B_Si–C_O(+3), B has left its site. In B_Si–C_O(+2), C has left its site. In B_Si–C_O(+2), B has left its site.", "HSE06": 0.06, "DD-r²SCAN": 0.07, "HISS": 0.01}, {"member": "(+1/0)", "note": "Its own record has further notes. In B_Si–C_O(+1), C has left its site. In B_Si–C_O(0), C has left its site."}]}]}